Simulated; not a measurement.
{"formula": "Sr2CuO2Cl2", "space_group": "I4/mmm", "property": "altermagnetism and spin splitting", "method": {"name": "r²SCAN+U (U = 3 eV on Cu)", "program": "dft", "known_error": "Its classing of a given order agreed with a second analysis for all 137 antiferromagnets in our tests, so it is as sure as the calculated order and structure."}, "notes": ["In the calculated order, spins are opposed in all of the Cu–Cu pairs at 3.97 Å and in none at 5.61 Å. The real crystal's pattern can be another.", "The remaining notes are on the crystal's structure and ground state.", "In our tests on ten oxides and oxychlorides of divalent Cu, the gap in r²SCAN with a U missed measured ones by 0.4 eV on average, and was from 1.0 too narrow to 0.4 too wide.", "r²SCAN+U can choose the wrong magnetic order, or give one to a crystal that really has none."], "structure": {"cell": {"a": 3.97, "c": 15.723}, "sites": [["Sr", "4e", 0, 0, 0.3933], ["Cu", "2a", 0, 0, 0], ["O", "4c", 0, 0.5, 0], ["Cl", "4e", 0, 0, 0.1821]], "relaxed_in": "r²SCAN+U (U = 3 eV on Cu)", "starting_structure": "a measured one from the Crystallography Open Database"}, "values": {"is_altermagnet": false, "largest_spin_moment_within_a_sphere_μB": 0.58}, "measured": ["Measured: ordered moment 0.34 μB (K2NiF4 type, single crystal, for Cu, 10 K, neutron diffraction).", "Measured: ordered moment 0.34 μB (for Cu, neutron scattering)."], "ground_state": {"method": "r²SCAN+U", "program": "dft", "energy_above_hull_meV_per_atom": 0, "magnetic_order": "antiferromagnetic"}, "notes_on_the_results": {"notes": ["It isn't an altermagnet, since a translation takes one spin's atoms to the other's, which makes the two spins' bands the same at every k-point. None of the orders that were searched is one."]}}